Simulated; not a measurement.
{"formula": "Ta6NbW5", "space_group": "Immm", "property": "Bader charges", "method": {"name": "r²SCAN, with Bader's analysis of the density", "program": "our DFT code", "known_error": "In our tests on over 100 crystals, our DFT code's and VASP's mean charges of an element differed by 0.01 e in the median, and by about 0.3 e at most, in perchlorates, where our DFT code's match a calculation with all the electrons."}, "notes": ["Sites are numbered by element in the order of the structure's list, and are given only where an element's atoms differ by 0.05 e or more.", "A Bader charge is not an oxidation state: in a salt it's usually smaller, and in an alloy it also counts how the atoms share the space.", "Our own script averages the atoms' charges, and gives any maximum of the density on a bond between two like atoms of a non-metal or metalloid to those atoms.", "Electrons between the atoms, as in an electride, count as an atom's unless the density has a maximum there.", "The values leave out spin–orbit coupling."], "structure": {"cell": {"a": 4.573, "b": 6.481, "c": 13.745}, "sites": [["Ta", "4g", 0, 0.2535, 0], ["Ta", "8l", 0, 0.2483, 0.3319], ["Nb", "2b", 0, 0.5, 0.5], ["W", "2c", 0.5, 0.5, 0], ["W", "4i", 0, 0, 0.1663], ["W", "4j", 0.5, 0, 0.3329]], "relaxed_in": "r²SCAN", "starting_structure": "a calculated one from the Alexandria database"}, "values": {"mean_charges_e": {"Ta": 0.59, "Nb": 0.32, "W": -0.77}, "charges_of_unlike_sites_e": {"Ta1": 0.53, "Ta2": 0.61, "W1": -0.8, "W2": -0.83, "W3": -0.69}, "mean_basin_volumes_Å3": {"Ta": 15.2, "Nb": 15.7, "W": 19.3}}, "ground_state": {"method": "r²SCAN", "program": "our DFT code", "energy_above_hull_meV_per_atom": 13, "magnetic_order": "none"}, "run_times": {"this_property": ["Our DFT code, r²SCAN single point with Bader charges (12 atoms, 480 k-points): 27 s on 16 vCPUs (AMD EPYC)."]}}